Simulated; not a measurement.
{"molecule": "SiHMe", "what": "The cross section and rate for the ionisation of hydrido(methyl)silicon by electrons, with its polarisability, in the gas", "formula": "CH4Si", "ligands": {"Me": "methyl"}, "about": "Each species is calculated as one molecule in vacuum, in its lowest form found. Molecules are chosen to fill series, and some have never been made.", "series": ["The ions of MHMe, in the gas", "The ions of SiMeX, in the gas", "The ions of SiHX, in the gas", "The ions of SiHₙMe, in the gas", "The ions of SiH₂₋ₙMeₙ, in the gas", "The ions of SiHMeₙ, in the gas", "The ions of SiHMeClₙ, in the gas", "The ions of SiHMe(OEt)ₙ, in the gas"], "method": {"structure": "The lowest form found of the neutral, a singlet, from starts that the learned potential OrbMol-v2 proposed. It was relaxed in ωB97X-D3(BJ), in PySCF.", "cross_section": "The binary-encounter-Bethe (BEB) model of Kim and Rudd (Phys. Rev. A 50, 3954), a formula with no fitted constant, on the binding and kinetic energies of Hartree–Fock orbitals from PySCF 2.15.1. Those are in def2-TZVP. The level with the largest share (96%) of the orbital that ωB97X-D3(BJ)'s ion lacks is moved to ωB97M-V's vertical ionisation energy, as is any that lies above that, and the others keep Hartree–Fock's energies, which are often too deep. The rates depend strongly on those levels, so they're rougher than the peak. It's the total over all the ions that a collision gives, but leaves out excitation followed by autoionisation. Orbitals of like energies are listed together. Atoms beyond Ne have that basis uncontracted, and SBKJC core potentials, after Huo and Kim (Chem. Phys. Lett. 319, 576). Ionisation from those cores is left out.", "on_G₀W₀'s_levels": "The same sum, on ωB97X-D3(BJ)'s orbitals in that basis, with their binding energies from PySCF's G₀W₀ (density-fitted, by analytic continuation), and with no level moved. Each estimates a band of the photoelectron spectrum, without spin–orbit coupling, though beyond about 20 eV a real band often breaks up into satellites. Levels that DFT puts deeper than 40 eV only keep DFT's energies, and are marked so. A level's make-up is Löwdin's, in the free atoms' orbitals.", "dipole_and_polarisability": "ωB97M-V without its VV10 term, in PySCF, with all electrons in x2c-TZVPPall and diffuse functions. The polarisability is the electronic part alone, from the dipole in small static fields."}, "checks_against_measurements": ["On 13 measured peak cross sections of main-group molecules (etchants, CO2 and halides of Si, Ga, Ge and Sn), BEB on Hartree–Fock's levels is off by a mean of 1.54 Å² (20.6%), and it misses the limits that were set beforehand (20% in values, 50% in their differences, and 85% of those with the right sign). Its mean signed error is -9.8%, and its largest is 3.71 Å². Its differences between related molecules are 38% off, and 10 of the 11 that are clearly not zero have the right sign. On those 13, BEB on G₀W₀'s levels is off by 22.7%, and misses the limits too. On 7 more (alcohols, oxides of nitrogen and C2H2), which are too few to judge, the two are off by 12.5% and 20.6%, or 16.1% and 19.5% with a rough value for SiMe4.", "The rates, and the cross sections away from the peak, aren't checked.", "On 240 measured photoelectron bands up to 20 eV, of 50 small closed-shell molecules with no metal (matched in order), G₀W₀ is off by a mean of 0.24 eV (1.6%) and at most 1.0 eV, which passes the limit of 3% that was set beforehand. On 58 measured first bands of closed shells, many with heavy atoms, G₀W₀ is off by a mean of 0.15 eV (1.3%) and at most 0.5 eV, which passes the limit of 3% that was set beforehand. Radicals' aren't checked.", "On 16 measured polarisabilities (of hydrides, halides, three metallocenes and OsO4), ωB97M-V is off by a mean of 0.31 Å³ (3.6%), which passes the limit of 6% that was set beforehand, as do its trends. It had no case like this one, so this counts as unchecked."], "vertical_ionisation_energy_eV": {"ωB97M-V": 8.7, "PBE0-D3(BJ)": 8.57, "r²SCAN-D4": 8.5, "B2GP-PLYP-D3(BJ)": 8.61, "CCSD(T)": 8.8}, "Hartree–Fock_orbitals_[binding_eV,kinetic_eV,electrons]": [[8.6, 14.1, 2, "moved to the ionisation energy"], [12.0, 21.8, 2], [15.2, 24.6, 4], [17.3, 13.7, 2], [25.8, 31.1, 2], [305.0, 435.9, 2]], "BEB_cross_section_Å²": {"10 eV": 0.374, "12 eV": 0.928, "15 eV": 1.9, "20 eV": 3.66, "30 eV": 5.88, "50 eV": 7.26, "70 eV": 7.28, "100 eV": 6.76, "200 eV": 5.02, "500 eV": 2.8, "1000 eV": 1.66}, "its_peak": {"eV": 60, "Å²": 7.35}, "BEB_rate_coefficient_for_Maxwellian_electrons_m³_per_s": {"kT = 2 eV": {"value": 4.6e-16, "with_the_methods'_highest_and_lowest_ionisation_energies": [4.3e-16, 5.2e-16]}, "kT = 3 eV": {"value": 2.8e-15, "with_the_methods'_highest_and_lowest_ionisation_energies": [2.7e-15, 3.1e-15]}, "kT = 5 eV": {"value": 1.5e-14, "with_the_methods'_highest_and_lowest_ionisation_energies": [1.4e-14, 1.5e-14]}, "kT = 10 eV": {"value": 6.3e-14, "with_the_methods'_highest_and_lowest_ionisation_energies": [6.2e-14, 6.5e-14]}}, "on_G₀W₀'s_levels": {"G₀W₀_levels_[binding_eV,kinetic_eV,electrons,make-up]": [[8.8, 15.0, 2, "54% Si 3p, 25% Si 3s"], [11.5, 22.2, 2, "36% C 2p, 34% H 1s"], [14.5, 24.9, 4, "58% C 2p, 35% H 1s"], [16.2, 13.7, 2, "44% Si 3s, 27% H 1s"], [22.7, 31.6, 2, "51% C 2s, 36% H 1s"], [279.1, 435.5, 2, "99% C 1s", "DFT's"]], "BEB_cross_section_Å²": {"10 eV": 0.314, "12 eV": 0.89, "15 eV": 1.93, "20 eV": 3.86, "30 eV": 6.23, "50 eV": 7.66, "70 eV": 7.67, "100 eV": 7.11, "200 eV": 5.26, "500 eV": 2.93, "1000 eV": 1.74}, "its_peak": {"eV": 59, "Å²": 7.74}, "BEB_rate_coefficient_for_Maxwellian_electrons_m³_per_s": {"kT = 2 eV": 4.3e-16, "kT = 3 eV": 2.8e-15, "kT = 5 eV": 1.5e-14, "kT = 10 eV": 6.6e-14}, "agreement": "Its first level, at 8.83 eV, is 2% above ωB97M-V's vertical ionisation energy. Its peak is 5% above that on Hartree–Fock's levels, and its rate at kT = 3 eV is 1% below theirs."}, "in_ωB97M-V": {"dipole_moment_D": 0.98, "mean_polarisability_Å³": 7.2}, "atoms_in_ωB97X-D3(BJ)_Å": "Si 0.000 0.000 0.000; H -0.347 -1.485 0.006; C 0.429 0.047 -1.843; H -0.433 -0.295 -2.430; H 1.234 -0.669 -2.051; H 0.731 1.033 -2.197", "run_times": ["ωB97X-D3(BJ) relaxations of a neutral species, with its vibrations, and its single points in four functionals and with spin–orbit coupling, and its ions at that structure, its Hartree–Fock orbitals and its dipole in small fields, in PySCF (6 atoms): 79 s on 4 vCPUs (Intel Xeon).", "a repeat of a neutral's Hartree–Fock orbitals, in PySCF (6 atoms): 5 s on 16 vCPUs (AMD EPYC).", "ωB97X-D3(BJ) single points of a neutral and its cation, with the neutral's Hartree–Fock orbitals and G0W0 levels, in PySCF (6 atoms): 14 s on 4 vCPUs (AMD EPYC)."]}